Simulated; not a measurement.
{"formula": "CrSiTe4", "space_group": "C2/m", "property": "Bader charges", "method": {"name": "r²SCAN+rVV10, with Bader's analysis of the density", "program": "our DFT code", "known_error": "In our tests on over 100 crystals, our DFT code's and VASP's mean charges of an element differed by 0.01 e in the median, and by about 0.3 e at most, in perchlorates, where our DFT code's match a calculation with all the electrons."}, "notes": ["A Bader charge is not an oxidation state: in a salt it's usually smaller, and in an alloy it also counts how the atoms share the space.", "Our own script averages the atoms' charges, and gives any maximum of the density on a bond between two like atoms of a non-metal or metalloid to those atoms.", "Electrons between the atoms, as in an electride, count as an atom's unless the density has a maximum there.", "The values leave out spin–orbit coupling.", "The remaining notes are on the crystal's structure and ground state.", "r²SCAN+rVV10 can give a metal moments that are too large, or that the real one lacks, and can choose the wrong order."], "caution": "The crystal's structure or ground state is in some doubt; see the notes after the results.", "values": {"mean_charges_e": {"Cr": 0.95, "Si": 0.7, "Te": -0.41}, "mean_basin_volumes_Å3": {"Cr": 11.9, "Si": 14.1, "Te": 33.2}}, "structure": {"cell": {"a": 13.655, "b": 3.691, "c": 6.945, "beta": 114.8}, "sites": [["Cr", "2a", 0, 0, 0], ["Si", "2d", 0, 0.5, 0.5], ["Te", "4i", 0.1244, 0, 0.7854], ["Te", "4i", 0.3761, 0, 0.7158]], "relaxed_in": "r²SCAN+rVV10", "starting_structure": "a calculated one from the Alexandria database"}, "ground_state": {"method": "r²SCAN+rVV10", "program": "our DFT code", "energy_above_hull_meV_per_atom": 93, "magnetic_order": "antiferromagnetic"}, "notes_on_the_results": {"notes": ["The remaining notes are on the crystal's structure and ground state.", "A non-collinear magnetic order, of which none was calculated, is likely to be lower."]}, "run_times": {"this_property": ["Our DFT code, r²SCAN+rVV10 single point with Bader charges (12 atoms, 7×7×7 k-mesh, spin-polarised): 85 s on 16 vCPUs (AMD EPYC)."]}}